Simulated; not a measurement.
{"what": "The passage of one Cu atom through monolayer 1H-MoSe₂ with a vacancy of one Mo and all its six Se neighbours.", "series": ["Metals through monolayer 1H-MoSe₂ with a vacancy of one Mo and all its six Se neighbours (the metal changes)", "Cu through openings in monolayer 1H-MoSe₂ (the opening changes)"], "method": "Plane-wave PAW DFT in our DFT code, with a smooth cutoff about 450 eV, Gaussian smearing of 0.01 eV, a dipole correction and a search for lower electronic states at each minimum and top. Structures, and every value that names no other method, are from r²SCAN+rVV10 on Γ alone, at its own lattice constant. The values of HSE06+rVV10, rev-vdW-DF2, RPBE are single points at those structures, and not their own minima or saddles. HSE06's rVV10 has our DFT code's own fitted damping. RPBE has no dispersion. Each value under energies includes the change that r²SCAN+rVV10 gave on a Γ-centred 3×3 k-mesh. The periodic cell is neutral, with one guest, and the sheet free-standing, with no substrate, metal film or field. Energies are static, with no zero-point or thermal terms, and with collinear spin and no spin–orbit coupling.", "search": "The learned potential PET-MAD-S 1.6 proposed the structures: it dropped the atom on up to ten spots of each face (or of one, where they're alike) and put it at 16 random places in the sheet, all within 3.9 Å of the defect's middle. The minima and tops given here were then relaxed in r²SCAN+rVV10, with every atom free and the cell fixed, the tops by a climbing elastic band. The atom was also dropped into the widest channel in r²SCAN+rVV10 itself. The path is the lowest over all those hops, which may be joined through copies by symmetry. Hops that looked far lower than the highest weren't climbed. No path was tried on which the atom stays behind in place of one of the sheet's, so a lower route may exist. The landings and the path were chosen on the coarser k-mesh. In choosing the deepest minimum, two more within 0.15 eV of the lowest were also compared on the finer one.", "lab_check": "The barriers are unchecked, as we found no measured one for a metal's passage through a known opening. Against related measurements, mostly on supported sheets or bulk crystals, r²SCAN+rVV10 missed two of our marks. Taking a top under the free atom's energy plus 0.3 eV as passable, it gave 4 of 5 reported outcomes (3 of them inferred with DFT's help), but not the only one that was blocked, Au at bilayer silica. For K on graphene it gave a binding 46% (0.46 eV) stronger, and a height just over 7% lower, than those on graphite, against marks of 25% and 7%. It met our marks on 6 bond lengths in graphene's holes (1.2% off on average; 4 are EXAFS fits of N-doped carbon powders) and on adatoms' sites and magnetism (5 of 6 right, but not Co's site).", "known_errors": "The search can miss a lower path or minimum. A second one, with other random starts and twice the effort, moved 5 of 58 random cases' barriers by over 0.1 eV: one down by 0.4 eV (53%), and four up by 8 to 14%. Another learned potential led DFT to a barrier over 0.1 eV lower in 2 of 27 (by 4 to 5%), and to such a deeper minimum in 1 of 28 (by 7% of its binding). Cells about twice as large moved 10 barriers by 0.05 eV on average (1.5% of their mean, but 45% of the smallest), and their binding energies by up to 7%, though the cases that depend most on the k-mesh weren't among them. In 4 cases VASP, on the same structures, differed by up to 0.02 eV in the barrier (at most 8%) and up to 0.13 eV in the binding energy (29% of that one).", "definitions": "A minimum counts if the guest has pulled none of the sheet's atoms from its place and lies within 4.7 Å of the defect's axis, or else only where no other was found. A landing is the lowest such one that an atom dropped from that side relaxed into, which can lie within the sheet, or at which the proposed paths stopped at over 2.2 Å from the middle on that side, if the way from there has the same top. A barrier is the path's top over that landing, so it leaves out the energy to get away again afterwards. The binding energy is the free atom's and the empty sheet's, less that of the deepest minimum that counts, which needn't lie on the path. A height is over the sheet's middle plane, as that lies about the atom. The solid metal is fcc Cu.", "empty_sheet": {"cell": "Mo26Se48", "unstrained_lattice_constant_A": 3.304, "faces_are_alike": true, "widest_straight_channel_radius_to_the_nuclei_A": 3.23, "cell_moment_muB": {"r²SCAN+rVV10": 4.0, "HSE06+rVV10": 4.0, "rev-vdW-DF2": 0.01, "RPBE": 4.0}, "highest_filled_and_lowest_empty_level_from_the_upper_vacuum_eV": {"r²SCAN+rVV10": [-5.34, -5.01], "HSE06+rVV10": [-5.64, -4.82]}, "about": "This is the lowest form that was found from starts near the plain cut. One whose atoms have hopped to other sites could be lower.", "largest_move_as_the_opening_relaxed_A": 0.41}, "free_atom_moment_muB": {"r²SCAN+rVV10": 1.0, "HSE06+rVV10": 1.0, "rev-vdW-DF2": 1.0, "RPBE": 1.0}, "outcome": "From above the atom relaxes as far as it does from below, so no barrier was found on the way in. What holds it back is the depth of its minimum. In r²SCAN+rVV10 the opening holds the atom 2.8 eV more tightly than the perfect sheet does, so getting away costs more than passing.", "energies": {"barrier_from_above_eV": {"r²SCAN+rVV10": 0.0}, "binding_energy_eV": {"r²SCAN+rVV10": 4.45, "HSE06+rVV10": 3.69, "rev-vdW-DF2": 4.06, "RPBE": 3.75}, "deepest_minimum_over_the_solid_metal_eV": {"r²SCAN+rVV10": -0.31}, "deepest_minimum_over_an_adatom_on_the_perfect_sheet_eV": {"r²SCAN+rVV10": -2.83, "HSE06+rVV10": -2.43, "rev-vdW-DF2": -2.84, "RPBE": -3.08}}, "agreement": {"binding_energy": "The 4 functionals span 0.76 eV (17% of r²SCAN+rVV10's value), and agree on the sign."}, "landing_from_above": {"height_A": -0.0, "nearest_neighbours_A": {"Mo": [2.94, 2.96, 3.04, 3.1, 3.13, 3.16]}, "guest_hirshfeld_moment_muB": 0.01, "guest_bader_charge_e": -0.1, "largest_move_of_a_sheet_atom_A": 0.25, "cell_moment_muB": {"r²SCAN+rVV10": 1.0, "HSE06+rVV10": 1.0, "rev-vdW-DF2": 1.0, "RPBE": 5.0}, "about_the_moments": "On the finer k-mesh r²SCAN+rVV10 gives the cell 5.0 μB, so these moments, and the splitting of any levels, come partly from the coarser one.", "highest_filled_and_lowest_empty_level_from_the_upper_vacuum_eV": {"r²SCAN+rVV10": [-5.45, -5.2], "HSE06+rVV10": [-5.74, -5.17]}}, "structures": {"about": "Cartesian positions in Å, from r²SCAN+rVV10, of the guest and of 24 of the sheet's atoms about its way.", "cell": [[14.866, 8.583, 0.0], [-14.866, 8.583, 0.0], [0.0, 0.0, 17.0]], "empty": ["Mo 3.23 -0.29 0.00", "Se 4.89 -0.98 1.68", "Se 4.89 -0.98 -1.68", "Se -2.96 1.71 1.56", "Se -2.96 1.71 -1.56", "Mo -1.33 2.95 0.00", "Se -1.60 4.72 1.68", "Se -1.60 4.72 -1.68", "Mo 1.36 2.97 0.00", "Se 2.98 1.72 1.58", "Se 2.98 1.72 -1.58", "Se 1.60 4.74 1.69", "Se 1.60 4.74 -1.69", "Mo -1.89 -2.66 0.00", "Se 0.00 -3.44 1.58", "Se 0.00 -3.44 -1.58", "Mo 1.86 -2.65 0.00", "Se 3.29 -3.75 1.69", "Se 3.29 -3.75 -1.68", "Se -3.30 -3.76 1.69", "Se -3.30 -3.76 -1.69", "Se -4.89 -0.98 1.68", "Se -4.89 -0.98 -1.68", "Mo -3.22 -0.32 0.00"], "landing_from_above": ["Cu 0.03 0.12 0.00", "Mo 3.05 -0.19 0.00", "Se 4.81 -0.94 1.64", "Se 4.81 -0.94 -1.64", "Se -2.99 1.72 1.64", "Se -2.99 1.72 -1.64", "Mo -1.37 2.73 0.00", "Se -1.60 4.64 1.64", "Se -1.60 4.64 -1.64", "Mo 1.37 2.73 0.00", "Se 3.00 1.72 1.64", "Se 3.00 1.72 -1.64", "Se 1.60 4.64 1.64", "Se 1.60 4.64 -1.64", "Mo -1.68 -2.54 0.00", "Se 0.00 -3.43 1.65", "Se 0.00 -3.43 -1.65", "Mo 1.67 -2.54 0.00", "Se 3.20 -3.70 1.64", "Se 3.20 -3.70 -1.64", "Se -3.21 -3.71 1.64", "Se -3.21 -3.71 -1.64", "Se -4.81 -0.94 1.65", "Se -4.81 -0.94 -1.65", "Mo -3.05 -0.20 0.00"]}, "run_times": ["relaxation with r²SCAN+rVV10 in our DFT code (3 atoms): 7 s on 8 vCPUs (AMD EPYC).", "starting structures, relaxed by the learned potential PET-MAD-S 1.6 (74 atoms): 54 s on 4 vCPUs (AMD EPYC).", "r²SCAN+rVV10 relaxations in our DFT code, with searches for lower electronic states, 23 runs (74 to 75 atoms): 617 to 2,162 s each on 16 vCPUs (AMD EPYC, Intel Xeon).", "a search for resting places and paths, by the learned potential PET-MAD-S 1.6 (75 atoms): 181 s on 8 vCPUs (AMD EPYC).", "single points in our DFT code, with searches for lower electronic states, by r²SCAN+rVV10, rev-vdW-DF2, RPBE, 5 runs (1 to 75 atoms): 31 to 1,983 s each on 16 vCPUs (AMD EPYC).", "HSE06+rVV10 single point in our DFT code, started from r²SCAN+rVV10's, with searches for lower electronic states, 2 runs (1 to 75 atoms): 22 to 154 s each on one H200.", "HSE06+rVV10 single point in our DFT code, started from r²SCAN+rVV10's, with searches for lower electronic states (74 atoms): 257 s on one H100.", "r²SCAN+rVV10 relaxation of the solid metal in our DFT code (1 atoms): 8 s on 8 vCPUs (AMD EPYC)."]}